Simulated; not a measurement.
{"formula": "Mo6SbS8", "space_group": "R-3", "property": "orbital make-up of the electronic states", "method": {"name": "r²SCAN, with Löwdin's projections of the states", "program": "our DFT code", "known_error": "In our tests on 61 crystals, our DFT code and VASP agreed within 0.05 eV on a centre and 1 point on a share nine times in ten, but another choice of orbitals often changes a share by 10 to 60% of itself, and typically moves a centre by 0.1 eV, or by 0.3 for an early metal's d and 0.7 for a metal's p."}, "notes": ["Our DFT code projects the states on free atoms' orbitals, made orthogonal by Löwdin's method, and our own script averages over energy, so counts and shares are approximate.", "A shell's centre is the mean energy of the middle 80% of its filled states, over all its element's atoms, and its marks are the means around their 10% and 90% points. Its count includes its share of the bonds, so a formally empty shell has one too.", "Energies are from the Fermi level, and states are counted down to −17 eV. A shell may have gaps between its marks, so its centre is a mean and needn't be a level. Weight in a distant band can pull a mark far out, and the centre too.", "Densities of states are of both spins, and are converged to about 5%, except beside narrow peaks and in dips. Those at the Fermi level are averaged over about 0.1 eV, so beside a steep edge they take in its tail.", "The rest of the states lies in shells that aren't named, such as most elements' outer s, or in no orbital, as between the atoms. Most metals' empty p shells aren't projected on, so their neighbours' counts and shares take in part of that weight.", "These states are calculated without spin–orbit coupling, which would split Sb 5p."], "values": {"filled_shells": {"Mo 4d": {"electrons_per_atom": 5.2, "centre_eV": -2.64, "lower_mark_eV": -7.0, "upper_mark_eV": -0.4}, "Sb 5s": {"electrons_per_atom": 1.9, "centre_eV": -8.8, "lower_mark_eV": -12.0, "upper_mark_eV": -3.1}, "Sb 5p": {"electrons_per_atom": 2.3, "centre_eV": null, "lower_mark_eV": null, "upper_mark_eV": -0.6}, "S 3p": {"electrons_per_atom": 4.5, "centre_eV": -3.88, "lower_mark_eV": -6.0, "upper_mark_eV": -1.5}}, "states_at_the_fermi_level_per_eV_per_atom": 0.46, "mean_states_per_eV_per_atom_in_ranges_from_the_fermi_level": {"−1.5 to 0 eV": 0.69, "−0.3 to 0 eV": 0.75, "0 to 0.3 eV": 0.22, "0 to 1.5 eV": 0.22}, "shares_at_the_fermi_level_percent": {"Mo 4d": 68, "S 3p": 23, "Sb 5p": 3, "the rest": 5}, "states_at_the_fermi_level_per_eV_per_atom_of_its_element": {"Mo 4d": 0.78, "Sb 5s": 0.014, "Sb 5p": 0.21, "S 3p": 0.2}}, "structure": {"cell": {"a": 9.249, "c": 11.221}, "sites": [["Mo", "18f", 0.0159, 0.1738, 0.4011], ["Sb", "3a", 0, 0, 0], ["S", "6c", 0, 0, 0.2374], ["S", "18f", 0.0053, 0.3804, 0.2528]], "relaxed_in": "r²SCAN", "starting_structure": "a calculated one from the Materials Project"}, "ground_state": {"method": "r²SCAN", "program": "our DFT code", "energy_above_hull_meV_per_atom": 88, "magnetic_order": "none"}, "notes_on_the_results": {"notes": ["Part of Sb 5p lies far down, among the s bands, which pull its lower mark down to −10.4 eV, and can pull its centre too, which comes out at −4.12 eV, so neither is given as a value.", "Within 1.5 eV of the Fermi level the density of states, per eV and atom and averaged over about 0.1 eV, is highest (1.12) at −0.90 eV. It stays above half of that from −1.13 to −0.03 eV. Within 1.5 eV of the Fermi level it is lowest (0.015) at +1.40 eV."]}, "run_times": {"this_property": ["Our DFT code, r²SCAN single point with density of states (15 atoms, 6×6×6 k-mesh, 10×10×10 k-mesh for the density of states): 23 s on 16 vCPUs (AMD EPYC)."]}}